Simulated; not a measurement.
{"formula": "Ba3AlSb3", "space_group": "Cmce", "property": "Bader charges", "method": {"name": "r²SCAN+rVV10, with Bader's analysis of the density", "program": "our DFT code", "known_error": "In our tests on over 100 crystals, our DFT code's and VASP's mean charges of an element differed by 0.01 e in the median, and by about 0.3 e at most, in perchlorates, where our DFT code's match a calculation with all the electrons."}, "notes": ["A Bader charge is not an oxidation state: in a salt it's usually smaller, and in an alloy it also counts how the atoms share the space.", "Our own script averages the atoms' charges, and gives any maximum of the density on a bond between two like atoms of a non-metal or metalloid to those atoms.", "The values leave out spin–orbit coupling.", "The remaining notes are on the crystal's structure and ground state.", "Without spin–orbit coupling, a narrow gap in r²SCAN+rVV10 of a compound of Sb, Te, Hg or Tl can be too wide as well as too narrow.", "With spin–orbit coupling a gap in r²SCAN+rVV10 is usually too narrow, so it needn't be nearer the real one than the gap without."], "caution": "The crystal's structure or ground state is in some doubt; see the notes after the results.", "values": {"mean_charges_e": {"Ba": 1.32, "Al": 1.54, "Sb": -1.83}, "mean_basin_volumes_Å3": {"Ba": 31.2, "Al": 10.7, "Sb": 55.1}}, "structure": {"cell": {"a": 21.16, "b": 7.212, "c": 14.128}, "sites": [["Ba", "8f", 0, 0.1845, 0.1483], ["Ba", "16g", 0.1744, 0.1941, 0.8707], ["Al", "8d", 0.415, 0, 0], ["Sb", "8f", 0, 0.2049, 0.3989], ["Sb", "16g", 0.1589, 0.1996, 0.6197]], "relaxed_in": "r²SCAN+rVV10", "starting_structure": "a calculated one from the Materials Project"}, "ground_state": {"method": "r²SCAN+rVV10", "program": "our DFT code", "energy_above_hull_meV_per_atom": 0, "magnetic_order": "none"}, "notes_on_the_results": {"notes": ["The remaining notes are on the crystal's structure and ground state.", "Learned potentials relaxed some other structures of this formula and put them higher, and DFT didn't calculate them, so one may still be lower.", "The ground state's band edges weren't searched for again with spin–orbit coupling, so its gap with that may be too wide."]}, "run_times": {"this_property": ["Our DFT code, r²SCAN+rVV10 single point with Bader charges (28 atoms, 45 k-points): 29 s on 16 vCPUs (AMD EPYC)."]}}